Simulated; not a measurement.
{"formula": "Sr4LaTi5O15", "space_group": "C2/m", "property": "relaxed structure and formation energy", "method": {"name": "r²SCAN+U (U = 1.4 eV on Ti)", "program": "dft", "known_error": "On oxides and halides with a U in our tests, it missed measured formation enthalpies by 0.03 eV per atom and volumes by 1% on average. Its competing phases and elements may have used any of our builds. Put on one zero, their energies agreed within 0.13 meV per atom in nine of ten, but about one magnetic run in fifty ended in another state."}, "notes": ["A learned potential took the relaxation's first steps, and DFT finished it. No distortion of lower symmetry was looked for, except any that an order of spins or orbitals brings, so the crystal may be unstable against one.", "The hull is built from a list of measured and predicted phases of these elements, in the same method. Most of those were relaxed by a learned potential and then loosely by DFT, which in a few left the potential's cell as it was.", "The energies of the metals with a U, and of O₂, F₂ and Cl₂, each have a shift that is fitted to measured formation enthalpies.", "The states at the Fermi level are averaged over about 0.1 eV.", "A label such as Sr1 counts that element's sites, in the structure's order.", "The formation energy is relative to fcc Sr (ferromagnetic in r²SCAN, unlike the real metal; the moments lower that metal by about 8 meV per Sr atom), double hcp La, Ti's fitted energy and O₂'s fitted energy.", "Our list of phases has no other structure of this formula, so none was compared.", "The relaxed crystal is itself among the listed phases, one from the Materials Project.", "r²SCAN+U can choose the wrong magnetic order, or give one to a crystal that really has none."], "caution": "Some of these results are doubtful; see the notes after them.", "values": {"formation_energy_eV_per_atom": -3.489, "energy_above_hull_meV_per_atom": 2, "band_gap_eV": 0.0, "states_at_fermi_level_per_eV_per_atom": 0.15, "unenhanced_sommerfeld_coefficient_mJ_per_K2_per_mol_of_atoms": 0.35, "density_g_per_cm3": 5.35, "volume_Å3_per_atom": 12.03, "magnetic_order": "ferromagnetic", "kind_of_order_is_decided_in_this_method": false, "net_moment_μB_per_formula_unit": 0.93, "dimensions_of_bonding": 3, "is_polar": false, "nearest_neighbours_Å": {"Ti–O": 1.95, "La–O": 2.71, "Sr–O": 2.74}, "neighbours": {"Sr1 and Sr2": "12 O at 2.74 to 2.83 Å [SrO₁₂ cuboctahedron]", "La": "12 O at 2.71 to 2.77 Å [LaO₁₂ cuboctahedron]", "Ti1, Ti2 and Ti3": "6 O at 1.95 to 1.97 Å [TiO₆ octahedron]", "O1": "2 Ti at 1.97 Å (180° apart), 2 La at 2.77 Å and 2 Sr at 2.78 Å", "O2 and O4": "2 Ti at 1.95 to 1.96 Å (178 to 180° apart) and 4 Sr at 2.74 to 2.79 Å", "O3, O5 and O6": "2 Ti at 1.95 to 1.97 Å (176 to 178° apart), 1 La at 2.71 to 2.75 Å and 3 Sr at 2.75 to 2.83 Å"}, "shortest_distances_of_other_pairs_Å": {"Sr–Ti": 3.37, "La–Ti": 3.39, "Ti–Ti": 3.9, "Sr–Sr": 3.91, "Sr–La": 3.92}, "lowest_mixture_of_other_formulas": [{"formula": "Sr3LaTi4O12", "space_group": "Pm", "share_of_atoms": 0.667, "formation_energy_eV_per_atom": -3.498, "structure_is_by_analogy": true}, {"formula": "Sr9LaTi10O30", "space_group": "P-1", "share_of_atoms": 0.333, "formation_energy_eV_per_atom": -3.478, "structure_is_from": "the Materials Project"}], "energy_above_that_mixture_meV_per_atom": 2}, "structure": {"cell": {"a": 16.623, "b": 5.541, "c": 6.785, "beta": 105.8}, "sites": [["Sr", "4i", 0.2002, 0, 0.8], ["Sr", "4i", 0.3995, 0, 0.5994], ["La", "2a", 0, 0, 0], ["Ti", "2c", 0, 0, 0.5], ["Ti", "4i", 0.2006, 0, 0.302], ["Ti", "4i", 0.3992, 0, 0.0995], ["O", "2b", 0, 0.5, 0], ["O", "4f", 0.25, 0.25, 0.5], ["O", "4i", 0.0988, 0, 0.3972], ["O", "4i", 0.2992, 0, 0.1959], ["O", "8j", 0.049, 0.2471, 0.7044], ["O", "8j", 0.1466, 0.2465, 0.0997]], "relaxed_in": "r²SCAN+U (U = 1.4 eV on Ti)", "before_relaxation": {"source": "a calculated one from the Materials Project", "space_group": "C2/m", "cell": {"a": 16.759, "b": 5.59, "c": 6.842, "beta": 105.78}, "sites": [["Sr", "4i", 0.2003, 0, 0.7999], ["Sr", "4i", 0.3995, 0, 0.5998], ["La", "2a", 0, 0, 0], ["Ti", "2c", 0, 0, 0.5], ["Ti", "4i", 0.2007, 0, 0.3018], ["Ti", "4i", 0.3991, 0, 0.0997], ["O", "2b", 0, 0.5, 0], ["O", "4f", 0.25, 0.25, 0.5], ["O", "4i", 0.0983, 0, 0.3941], ["O", "4i", 0.2999, 0, 0.1992], ["O", "8j", 0.0491, 0.2463, 0.7046], ["O", "8j", 0.1473, 0.2463, 0.0985]]}}, "notes_on_the_results": {"notes": ["Through its 12 O, Sr1 shares faces with 5 Sr, 1 La and 8 Ti, and corners with 9 Sr and 3 La. Through its 12 O, Sr2 shares faces with 4 Sr, 2 La and 8 Ti, and corners with 10 Sr and 2 La. Through its 12 O, La shares faces with 6 Sr and 8 Ti, and corners with 10 Sr and 2 La. Through their 6 O, Ti1 and Ti3 each share faces with 6 Sr and 2 La, and corners with 6 Ti (Ti–O–Ti 176 to 180°). Through its 6 O, Ti2 shares faces with 7 Sr and 1 La, and corners with 6 Ti (Ti–O–Ti 176 to 180°).", "The magnetic order is undecided, since the lowest states are too close to rank with confidence.", "Occupations of the d shells' natural orbitals, out of 1 for each spin, with U = 1.4 eV on Ti: Ti1, majority 0.28 × 2, 0.25, 0.23, 0.22 and minority 0.28 × 2, 0.16 × 3; Ti2, majority 0.28 × 2, 0.24, 0.23, 0.22 and minority 0.28, 0.27, 0.16 × 3; Ti3, majority 0.28 × 2, 0.24, 0.23, 0.22 and minority 0.28 × 2, 0.16 × 3.", "The electrons with a U may settle in several states, and this is the lowest that a search found in this cell.", "Its Fermi level lies about 0.4 eV above a gap of about 2.5 eV, with 1 electron between them for every 25 atoms. A functional without exact exchange, or a high symmetry, can spread out a carrier that the real crystal traps.", "The crystal comes out as a metal with its U, which suits insulators: a U favours moments, and an order of charges or orbitals that would open a gap can be missed."]}, "run_times": {"relaxation_and_ground_state": ["The learned potential PET-MAD, first guess at the structure, which DFT may not use (25 atoms): 19 s on 4 vCPUs (AMD EPYC).", "r²SCAN+U single point, 12 runs: from 8 s (25 atoms, 100 k-points, light settings) to 51 s (25 atoms, 324 k-points, spin-polarised) on 16 vCPUs, summing to 4.1 min.", "r²SCAN+U single point, 2 runs (25 atoms, 20 k-points, spin-polarised, light settings): 17 to 20 s each on 4 vCPUs (AMD EPYC).", "r²SCAN+U relaxation, 2 runs (25 atoms): 25 s (147 k-points, 5 steps) and 69 s (324 k-points, spin-polarised, 4 steps) on 16 vCPUs (AMD EPYC).", "r²SCAN+U search for the lowest filling of the orbitals (25 atoms, 9 k-points, spin-polarised, light settings): 39 s on 4 vCPUs (AMD EPYC).", "r²SCAN+U single point with band energies, 2 runs (25 atoms, 324 k-points, spin-polarised): 46 s (bands at 57 k-points) and 71 s (bands at 216 k-points) on 16 vCPUs (AMD EPYC).", "Together these used 2.1 vCPU-hours."]}}